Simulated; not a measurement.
{"formula": "Ba3Nb2MoO9", "space_group": "P-3m1", "property": "Bader charges", "method": {"name": "r²SCAN+U (U = 2.7 eV on Mo), with Bader's analysis of the density", "program": "our DFT code", "known_error": "In our tests on over 100 crystals, our DFT code's and VASP's mean charges of an element differed by 0.01 e in the median, and by about 0.3 e at most, in perchlorates, where our DFT code's match a calculation with all the electrons."}, "notes": ["A Bader charge is not an oxidation state: in a salt it's usually smaller, and in an alloy it also counts how the atoms share the space.", "Our own script averages the atoms' charges, and gives any maximum of the density on a bond between two like atoms of a non-metal or metalloid to those atoms.", "Electrons between the atoms, as in an electride, count as an atom's unless the density has a maximum there.", "The remaining notes are on the crystal's structure and ground state.", "r²SCAN+U can choose the wrong magnetic order, or give one to a crystal that really has none."], "caution": "The crystal's structure or ground state is in some doubt; see the notes after the results.", "values": {"mean_charges_e": {"Ba": 1.58, "Nb": 2.65, "Mo": 1.96, "O": -1.33}, "mean_basin_volumes_Å3": {"Ba": 21.4, "Nb": 9.4, "Mo": 11.8, "O": 12.6}}, "structure": {"cell": {"a": 5.81, "c": 7.125}, "sites": [["Ba", "1a", 0, 0, 0], ["Ba", "2d", "1/3", "2/3", 0.3366], ["Nb", "2d", "1/3", "2/3", 0.8311], ["Mo", "1b", 0, 0, 0.5], ["O", "3e", 0.5, 0, 0], ["O", "6i", 0.1707, 0.8293, 0.6736]], "relaxed_in": "r²SCAN+U (U = 2.7 eV on Mo)", "starting_structure": "a calculated one from the Alexandria database"}, "ground_state": {"method": "r²SCAN+U", "program": "our DFT code", "energy_above_hull_meV_per_atom": 25, "magnetic_order": "ferromagnetic"}, "notes_on_the_results": {"notes": ["The remaining notes are on the crystal's structure and ground state.", "The lowest calculated mixture of competing phases rests on the fitted energy of Mo, with which that metal's compounds are usually off by 0.1 eV for each of its atoms, and seldom by over 0.3. Alloys and other metal-rich compounds of Mo are left out in r²SCAN+U, and one of them might lower the mixture.", "The Mo ions lie on a symmetry axis and, by a rough count from the net moment, may have their d level partly filled. Uniform strains that split it led to no clearly lower state, but no run started from a Jahn–Teller distortion that alternates from ion to ion. So r²SCAN+U could have missed a gap that needs such a distortion, or an order of the orbitals or charges.", "The ground state's Fermi level lies about 0.7 eV above a gap of about 0.9 eV, with 1 electron between them for every 15 atoms.", "The crystal comes out as a metal with its U, which suits insulators: a U favours moments, and an order of charges or orbitals that would open a gap can be missed."]}, "run_times": {"this_property": ["Our DFT code, r²SCAN+U single point with Bader charges (15 atoms, 525 k-points, spin-polarised): 32 s on 16 vCPUs (AMD EPYC)."]}}